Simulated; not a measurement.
{"formula": "Y6Ag2S", "space_group": "P2_1/c", "property": "orbital make-up of the electronic states", "method": {"name": "r²SCAN, with Löwdin's projections of the states", "program": "our DFT code", "known_error": "In our tests on 61 crystals, our DFT code and VASP agreed within 0.05 eV on a centre and 1 point on a share nine times in ten, but another choice of orbitals often changes a share by 10 to 60% of itself, and typically moves a centre by 0.1 eV, or by 0.3 for an early metal's d and 0.7 for a metal's p."}, "notes": ["Our DFT code projects the states on free atoms' orbitals, made orthogonal by Löwdin's method, and our own script averages over energy, so counts and shares are approximate.", "A shell's centre is the mean energy of the middle 80% of its filled states, over all its element's atoms, and its marks are the means around their 10% and 90% points. Its count includes its share of the bonds, so a formally empty shell has one too.", "Energies are from the Fermi level, and states are counted down to −12 eV, or −17 for Y 4d and S 3p. A shell may have gaps between its marks, so its centre is a mean and needn't be a level. Weight in a distant band can pull a mark far out, and the centre too.", "Densities of states are of both spins, and are converged to about 5%, except beside narrow peaks and in dips. Those at the Fermi level are averaged over about 0.1 eV, so beside a steep edge they take in its tail.", "The rest of the states lies in shells that aren't named, such as most elements' outer s, or in no orbital, as between the atoms. Most metals' empty p shells aren't projected on, so their neighbours' counts and shares take in part of that weight.", "The d shell of Y is wide enough to take in part of the neighbours' states, so its weight in the filled states and at the Fermi level can be too high."], "caution": "The crystal's structure or ground state is in some doubt; see the notes after the results.", "structure": {"cell": {"a": 6.603, "b": 7.384, "c": 11.94, "beta": 121.4}, "sites": [["Y", "4e", 0.112, 0.033, 0.2545], ["Y", "4e", 0.2305, 0.6748, 0.061], ["Y", "4e", 0.3946, 0.1957, 0.0624], ["Ag", "4e", 0.3226, 0.1073, 0.7602], ["S", "2a", 0, 0, 0]], "relaxed_in": "r²SCAN", "starting_structure": "a calculated one from the Alexandria database"}, "values": {"filled_shells": {"Y 4d": {"electrons_per_atom": 2.0, "centre_eV": -1.45, "lower_mark_eV": -5.1, "upper_mark_eV": -0.2}, "Ag 4d": {"electrons_per_atom": 9.7, "centre_eV": -5.34, "lower_mark_eV": -5.5, "upper_mark_eV": -5.1}, "S 3p": {"electrons_per_atom": 4.6, "centre_eV": -5.11, "lower_mark_eV": -5.6, "upper_mark_eV": -3.4}}, "states_at_the_fermi_level_per_eV_per_atom": 0.8, "mean_states_per_eV_per_atom_in_ranges_from_the_fermi_level": {"−1.5 to 0 eV": 0.82, "−0.3 to 0 eV": 0.93, "0 to 0.3 eV": 0.69, "0 to 1.5 eV": 0.96}, "shares_at_the_fermi_level_percent": {"Y 4d": 79, "Ag 4d": 1, "the rest": 19}, "states_at_the_fermi_level_per_eV_per_atom_of_its_element": {"Y 4d": 0.95, "Ag 4d": 0.049, "S 3p": 0.032}}, "ground_state": {"method": "r²SCAN", "program": "our DFT code", "energy_above_hull_meV_per_atom": 29, "magnetic_order": "ferromagnetic", "kind_of_order_is_decided_in_this_method": false}, "notes_on_the_results": {"notes": ["Within 1.5 eV of the Fermi level the density of states, per eV and atom and averaged over about 0.1 eV, is highest (1.19) at +0.95 eV. Within 1.5 eV of the Fermi level it is lowest (0.56) at −1.20 eV.", "The remaining notes are on the crystal's structure and ground state.", "The magnetic order is undecided, since a rougher run with opposed spins, which are slight within the atomic spheres, ended near or below parallel spins and wasn't followed up. DFT often gives a metal weak moments that the real one lacks, so this one's may not be real."]}, "run_times": {"this_property": ["Our DFT code, r²SCAN single point with density of states, 2 runs (18 atoms, 120 k-points, 630-point k-mesh for the density of states, spin-polarised): 3.1 to 4.4 min each on 16 vCPUs (AMD EPYC)."]}}